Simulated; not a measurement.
{"formula": "CeMnAl2", "space_group": "Cmcm", "property": "orbital make-up of the electronic states", "method": {"name": "r²SCAN, with Löwdin's projections of the states", "program": "our DFT code", "known_error": "In our tests on 61 crystals, our DFT code and VASP agreed within 0.05 eV on a centre and 1 point on a share nine times in ten, but another choice of orbitals often changes a share by 10 to 60% of itself, and typically moves a centre by 0.1 eV, or by 0.3 for an early metal's d and 0.7 for a metal's p."}, "notes": ["Our DFT code projects the states on free atoms' orbitals, made orthogonal by Löwdin's method, and our own script averages over energy, so counts and shares are approximate.", "A shell's centre is the mean energy of the middle 80% of its filled states, over all its element's atoms, and its marks are the means around their 10% and 90% points. Its count includes its share of the bonds, so a formally empty shell has one too.", "Energies are from the Fermi level, and states are counted down to −12 eV, or −17 for Ce 5d and Al 3p. A shell may have gaps between its marks, so its centre is a mean and needn't be a level. Weight in a distant band can pull a mark far out, and the centre too.", "Densities of states are of both spins, and are converged to about 5%, except beside narrow peaks and in dips. Those at the Fermi level are averaged over about 0.1 eV, so beside a steep edge they take in its tail.", "The rest of the states lies in shells that aren't named, such as most elements' outer s, or in no orbital, as between the atoms. Most metals' empty p shells aren't projected on, so their neighbours' counts and shares take in part of that weight.", "The d shell of Ce is wide enough to take in part of the neighbours' states, so its weight in the filled states and at the Fermi level can be too high.", "These states are calculated without spin–orbit coupling, which would split Ce 4f.", "The remaining notes are on the crystal's structure and ground state.", "r²SCAN leaves the 4f electron of trivalent Ce at the Fermi level, which can make an insulator a metal. A partly filled 4f shell has several states in r²SCAN, and a calculation can end in one that is up to 0.1 eV per atom above the lowest.", "r²SCAN can give a metal moments that are too large, or that the real one lacks, and can choose the wrong order."], "caution": "The crystal's structure or ground state is in some doubt; see the notes after the results.", "structure": {"cell": {"a": 4.146, "b": 9.147, "c": 7.672}, "sites": [["Ce", "4c", 0, 0.0426, 0.25], ["Mn", "4c", 0, 0.8151, 0.25], ["Al", "8f", 0, 0.3421, 0.0414]], "relaxed_in": "r²SCAN", "starting_structure": "a calculated one from the Alexandria database"}, "values": {"filled_shells": {"Ce 5d": {"electrons_per_atom": 2.7, "centre_eV": -2.83, "lower_mark_eV": -5.9, "upper_mark_eV": -1.0}, "Ce 4f": {"electrons_per_atom": 1.2, "centre_eV": -1.24, "lower_mark_eV": -2.7, "upper_mark_eV": -0.3}, "Mn 3d": {"electrons_per_atom": 6.0, "centre_eV": -1.96, "lower_mark_eV": -3.4, "upper_mark_eV": -0.8}, "Al 3p": {"electrons_per_atom": 2.1, "centre_eV": -2.83, "lower_mark_eV": -6.0, "upper_mark_eV": -0.9}}, "states_at_the_fermi_level_per_eV_per_atom": 0.26, "mean_states_per_eV_per_atom_in_ranges_from_the_fermi_level": {"−1.5 to 0 eV": 0.73, "−0.3 to 0 eV": 0.31, "0 to 0.3 eV": 0.57, "0 to 1.5 eV": 2.19}, "shares_at_the_fermi_level_percent": {"Ce 4f": 31, "Mn 3d": 25, "Ce 5d": 18, "Al 3p": 18, "the rest": 8}, "states_at_the_fermi_level_per_eV_per_atom_of_its_element": {"Ce 5d": 0.19, "Ce 4f": 0.32, "Mn 3d": 0.26, "Al 3p": 0.093}}, "ground_state": {"method": "r²SCAN", "program": "our DFT code", "energy_above_hull_meV_per_atom": 39, "magnetic_order": "antiferromagnetic", "kind_of_order_is_decided_in_this_method": false}, "notes_on_the_results": {"notes": ["Within 1.5 eV of the Fermi level the density of states, per eV and atom and averaged over about 0.1 eV, is highest (4.59) at +0.75 eV. It stays above half of that from +0.58 to +1.08 eV. Within 1.5 eV of the Fermi level it is lowest (0.26) at the Fermi level.", "The remaining notes are on the crystal's structure and ground state.", "The magnetic order is undecided, since the lowest states are too close to rank with confidence."]}, "run_times": {"this_property": ["Our DFT code, r²SCAN single point with density of states (8 atoms, 500 k-points, 2,601-point k-mesh for the density of states, spin-polarised): 6.4 min on 16 vCPUs (Intel Xeon)."]}}